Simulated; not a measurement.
{"formula": "Mg2Al2S5", "space_group": "P-3m1", "property": "self-trapping of a carrier as a small polaron", "of": {"carrier": "electron"}, "method": {"name": "r²SCAN+rVV10 supercell at one k-point, searched from several distortions in PBEsol, with the carrier's self-interaction avoided by taking its energy from an orbital of the distorted, neutral cell and its forces from a run with a twentieth of it, and corrected for the cell's size", "program": "VASP 6.6.1, with our DFT code for the permittivities, and pydefect 0.10.1 for the correction", "known_error": "In 34 cases in oxides and halides, of which only three were free holes, it agreed with measurement on whether a carrier traps itself."}, "notes": ["The remaining notes are on the crystal's structure and ground state.", "The gap in r²SCAN+rVV10 is typically 20 to 30% too narrow, by our tests."], "caution": "Some of these results are doubtful; see the notes after them.", "values": {"trapping_energy_eV": null}, "structure": {"cell": {"a": 3.683, "c": 15.205}, "sites": [["Mg", "2d", "1/3", "2/3", 0.0992], ["Al", "2d", "1/3", "2/3", 0.6692], ["S", "1a", 0, 0, 0], ["S", "2d", "1/3", "2/3", 0.3934], ["S", "2d", "1/3", "2/3", 0.811]], "relaxed_in": "r²SCAN+rVV10", "starting_structure": "a calculated one, made by putting other elements into a structure from the Materials Project or the Crystallography Open Database and relaxing it with the learned potential PET-OMat"}, "ground_state": {"method": "r²SCAN+rVV10", "program": "our DFT code", "energy_above_hull_meV_per_atom": 29, "magnetic_order": "none"}, "notes_on_the_results": {"notes": ["The supercell has 63 atoms, and its images lie 9.7 Å apart. In that cell, at one mean-value k-point, away from Γ, VASP relaxed two starting distortions with PBEsol, and then with r²SCAN+rVV10 the two lowest that stayed localised. In r²SCAN+rVV10, at that k-point, the undistorted cell's lowest empty orbital is 61% on Al, 33% on S and 6% on Mg, counting only what lies within spheres about the atoms, which would miss much of it if it is s-like. The electron's level is the energy of the lowest empty orbital of the distorted, neutral cell.", "The numbers below aren't settled, and the electron may not be trapped at all, since it is spread over many atoms, and bound only by the correction for the cell's size.", "The electron may trap itself, but gains only 0.08 eV over a free one at the conduction-band bottom, which is within this method's error. Its level lies 1.40 eV below that edge, and the distortion costs 1.32 eV of that. But little of this electron lies on any one atom. Beside defects, such electrons came out up to 1 eV deeper than in HSE06, so it may really be free.", "15% of its orbital is on one S, with 24% in all on two more S and 18% in all on two Al nearby. The first S's 3 bonds to Al, of 2.33 Å, shorten by between 0.00 and 0.03 Å. The S moves 0.22 Å relative to those neighbours. Of the atoms that hold it, two Al close from 3.68 to 3.18 Å.", "These energies already include pydefect's correction for the cell's small size, mostly for the ions' polarisation beyond it. It lowers the electron's energy by 0.19 eV and deepens its level by 0.38 eV, but those parts depend on the supercell, and only the totals belong to the crystal. The correction uses a high-frequency permittivity of 4.5 to 4.6 by axis, and a static permittivity of 6.6 to 9.6 by axis.", "Hopping barrier: not settled, since at a hop's midpoint the carrier spreads too far for this cell to show whether it is still bound."]}, "run_times": {"this_property": ["Our DFT code, r²SCAN single point, 2 runs (9 atoms): 6 s (300 k-points) and 8 s (72 k-points) on 4 vCPUs (AMD EPYC).", "Our DFT code, r²SCAN single point with band energies, 2 runs (9 atoms, 72 k-points): 7 s (bands at 26 k-points) and 11 s (bands at 74 k-points) on 4 vCPUs (AMD EPYC).", "Our DFT code, r²SCAN DFPT Γ-point phonons, permittivity and Born charges with their ground state (9 atoms, 144 k-points, further k-points of its own for the field's response): 74 s on 4 vCPUs (Intel Xeon 6975P-C).", "pydefect, finite-size charge corrections, 7 runs: 2 to 4 s each on 4 vCPUs (AMD EPYC), summing to 22 s."]}}